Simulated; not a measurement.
{"formula": "Cs2SiF6", "space_group": "Fm-3m", "property": "lattice thermal conductivity", "of": {"temperature_K": 300}, "method": {"name": "the phonons' Boltzmann equation with three-phonon, four-phonon and isotope scattering, and wave-like tunnelling between branches, on forces from r²SCAN", "program": "Our DFT code, phono3py 4.13 and FourPhonon 1.3, with our own scripts for the force constants", "known_error": "In our tests near 300 K, some in PBEsol, crystals that were too anharmonic for this method or had imaginary modes came out at 0.3 to 4 times the measured value."}, "notes": ["Wavevectors q are in the reciprocal axes of the conventional cell.", "The remaining notes are on the crystal's structure and ground state.", "The gap of a halide in r²SCAN is typically 25 to 35% too narrow, by our tests."], "caution": "Some of these results are doubtful; see the notes after them.", "structure": {"cell": {"a": 8.885}, "sites": [["Cs", "8c", 0.25, 0.25, 0.25], ["Si", "4a", 0, 0, 0], ["F", "24e", 0.1913, 0, 0]], "relaxed_in": "r²SCAN", "starting_structure": "a measured one from the Crystallography Open Database"}, "values": {"conductivity_W_per_m_K": null}, "ground_state": {"method": "r²SCAN", "program": "our DFT code", "energy_above_hull_meV_per_atom": 0, "magnetic_order": "none"}, "notes_on_the_results": {"notes": ["The conductivity isn't settled, since at 300 K the calculated widths of its phonons are on average 14.6% of their frequencies, and we trust this perturbation theory only up to 8%. Without four-phonon scattering, whose calculated rates are unsure once they are so high, the mean width would be 1.6%. The fitted force constants give no imaginary phonon.", "The solution itself came to 1.30 W/(m K), as a mean over directions. That and the figures below may be far off, and count as no values. In our tests, crystals that were too anharmonic mostly came out at 0.4 to 0.9 times their measured conductivities, but CuI at 4 times. The force constants were fitted to the forces in 56 randomly displaced supercells, with Born charges found by perturbation theory in our DFT code with r²SCAN.", "The heat capacity is 1.71 MJ/(m³ K). In displacements as large as classical thermal motion's, the cubic forces are 16% of the harmonic ones. The strongest bonds set that figure, which says little of a loosely held atom. Over all the modes, most of which carry little heat, the phonons' widths are on average 14.6% of their frequencies, and would be 1.6% without four-phonon scattering. Four-phonon collisions make 21% of the scattering of those that carry the heat.", "Half of the heat is carried by phonons below 25 cm⁻¹, and nine tenths below 68, in a spectrum that reaches 771 and whose widest gap runs from 483 to 638. Half is carried by free paths of over 15 nm, in modes that hold 0.95% of the heat capacity. Half is carried by phonons that are faster than 1.4 km/s, and half by those that live longer than 7.9 ps. These medians follow whichever modes still carry the heat, so more scattering can raise them.", "By frequency, in steps of 10 cm⁻¹ from zero, the shares of the heat are 13, 30, 12, 12, 13, 7, 4 and 4%, with 5% above 80. By branch, counted from the lowest at each wavevector, the first 6 carry 31, 27, 27, 1, 4 and 6%, and the other 21 together 4%.", "These are the 8 modes with the largest shares of the heat on this mesh of 1,331 wavevectors, each with its number of equivalent wavevectors, its frequency, speed and lifetime, and their joint share: branch 3 at q = (1/11, 1/11, 1/11), ×8, 16 cm⁻¹, 2.8 km/s, 40 ps, 7.1%; branch 1 at q = (2/11, 2/11, 0), ×12, 13 cm⁻¹, 1.3 km/s, 110 ps, 5.3%; branch 2 at q = (1/11, 1/11, 1/11), ×8, 8 cm⁻¹, 1.4 km/s, 120 ps, 5.0%; branch 1 at q = (1/11, 1/11, 1/11), ×8, 8 cm⁻¹, 1.4 km/s, 120 ps, 5.0%; branch 3 at q = (2/11, 0, 0), ×6, 19 cm⁻¹, 2.7 km/s, 41 ps, 4.8%; branch 2 at q = (3/11, 1/11, 1/11), ×24, 16 cm⁻¹, 1.5 km/s, 32 ps, 3.5%; branch 1 at q = (3/11, 1/11, 1/11), ×24, 16 cm⁻¹, 1.4 km/s, 28 ps, 2.5%; branch 1 at q = (3/11, 3/11, 1/11), ×24, 20 cm⁻¹, 1.3 km/s, 33 ps, 2.4%. The modes nearest Γ also stand for the longer waves that the mesh misses, so their shares, and those of the lowest frequencies, depend on the mesh. The four-phonon rates are sampled at random, so the lifetime and share of a mode that is scattered mostly that way can be far off.", "It would be 87% higher without four-phonon scattering, the same with one isotope of each element, and the same by relaxation times. The rise without four-phonon scattering is more than those collisions' share suggests, partly since it rests on modes with little other scattering, which are sampled coarsely. Tunnelling between modes gives 15% of it, or 0.19 W/(m K), which is left out of the shares of the heat above. Our own correction for the longest sound waves, which phono3py's mesh samples poorly, gives 11% of the conductivity. In grains of 100 nm, whose walls scatter every phonon, it is 0.99 W/(m K), or 76% as much. Of the heat in those grains, tunnelling aside, half is carried below 36 cm⁻¹ and nine tenths below 72, and the lowest three branches carry 79%. Tunnelling isn't calculated again for the mean values without four-phonon scattering, with one isotope of each element and in grains, but is held at 0.19 W/(m K).", "By the fitted force constants, the lowest optical mode at Γ is 66 cm⁻¹, with 100% of its kinetic energy on Cs; and the lowest mode of the waves that double the cell, at L, is 33 cm⁻¹, moving the atoms mostly across the wavevector, with 65% of its kinetic energy on Cs and 28% on F. Under 40 cm⁻¹ the fit can be off by tens of cm⁻¹, and can hide a weak instability.", "At 300 K its phonons are strongly damped. Heat then also shifts their frequencies, which is left out, and can change the value by a third or more.", "A separate calculation of its harmonic spectrum, by frozen waves, found no imaginary mode at its own wavevectors.", "The remaining notes are on the crystal's structure and ground state.", "Only estimates put some other structures of this formula higher, so one may still be lower. They rest partly on a stored DFT result in VASP's r²SCAN, shifted by a fit to the scale of our DFT code's r²SCAN, and partly on a structure that a learned potential relaxed, and DFT didn't."]}, "run_times": {"this_property": ["Drawing of randomly displaced supercells: 1 s on 4 vCPUs (AMD EPYC).", "Our DFT code, r²SCAN single point, 48 runs: from 9 s (27 atoms, 2×2×2 k-mesh) to 22 s (36 atoms, 2×2×2 k-mesh) on 4 vCPUs (AMD EPYC), summing to 13 min.", "Our DFT code, r²SCAN single point, 12 runs (45 atoms): from 7 s (2×2×2 k-mesh) to 18 s (12 k-points) on 16 vCPUs (AMD EPYC), summing to 2.2 min.", "Our DFT code, r²SCAN DFPT permittivity and Born charges with their ground state (9 atoms, 4×4×4 k-mesh, further k-points of its own for the field's response): 13 s on 4 vCPUs (AMD EPYC).", "phono3py and FourPhonon, phonon Boltzmann transport with three-phonon scattering and randomly sampled four-phonon processes, after a fit of force constants to given forces (9 atoms, 1,331 three-phonon q-points): 55 s on 16 vCPUs (Intel Xeon).", "Together these used 1.7 vCPU-hours."]}}